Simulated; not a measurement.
{"formula": "Mg4W2O9", "space_group": "C2/c", "property": "refractive index and optical absorption", "method": {"name": "r²SCAN+U by independent particles, moved to HSE06's gap, without excitons, local fields, phonons or spin–orbit coupling", "program": "dft", "known_error": "We have no test on magnets, and in our tests on 54 other crystals with direct gaps over 1.2 eV, it missed the refractive index measured below the gap by 3% on average."}, "notes": ["Those differ slightly, which adds to the error of any difference between the runs, and can by itself fail a check.", "In a magnet one shift for all transitions is crude, and those within an ion's own shell, which colour many such crystals, are missing. If p, d or f levels of W form a band edge, spin–orbit coupling mixes them, which can brighten a weak or forbidden transition, though not one that parity forbids, and can shrink the spread between polarisations.", "Spin–orbit coupling, which is left out, may change the gap and this spectrum.", "The onsets share the error of HSE06's gap. In our one test on a magnet of a 4d or 5d metal HSE06's gap was about 2 eV wider than the measured one, and in 44 magnetic insulators of 3d metals it missed by 0.7 eV on average.", "Coordinates of k are in the reciprocal axes of the conventional cell.", "The remaining notes are on the crystal's structure and ground state.", "The gap in r²SCAN+U may be too narrow, but a U on Mo or W can also open a gap in a crystal that is really a metal.", "The magnetic orders were compared without spin–orbit coupling, which is strong on W, and can change which is lowest.", "r²SCAN+U can choose the wrong magnetic order, or give one to a crystal that really has none.", "A U can give moments to a compound with one d electron that really has none, as it does the metal SrVO₃, and VO₂, whose ions really pair."], "caution": "Some of these results are doubtful; see the notes after them.", "structure": {"cell": {"a": 8.996, "b": 5.123, "c": 13.932, "beta": 90.87}, "sites": [["Mg", "8f", 0.1694, 0.0043, 0.3109], ["Mg", "8f", 0.1724, 0.0027, 0.5177], ["W", "8f", 0.0031, 0.493, 0.6444], ["O", "4e", 0, 0.2174, 0.25], ["O", "8f", 0.0119, 0.1749, 0.9137], ["O", "8f", 0.1481, 0.3564, 0.751], ["O", "8f", 0.1549, 0.301, 0.4165], ["O", "8f", 0.1741, 0.3466, 0.0857]], "relaxed_in": "r²SCAN+U (U = 3 eV on W)", "starting_structure": "a calculated one from the Alexandria database"}, "values": {"refractive_index_at_long_wavelengths": 2.05, "electronic_permittivity": 4.22, "refractive_index_at_589_nm": 2.14, "refractive_index_at_589_nm_by_polarisation": {"at 32° from c": 2.07, "at 33° from a": 2.17, "along b": 2.2}, "birefringence_at_long_wavelengths": 0.044, "birefringence_at_589_nm": 0.133, "abbe_number": null, "onset_of_direct_absorption_at_1_per_μm_eV": 1.91, "onset_above_band_gap_eV": 0.35, "onset_of_direct_absorption_at_10_per_μm_eV": 4.74, "direct_absorption_at_589_nm_per_μm": 5.7, "efficiency_of_an_ideal_solar_cell_0.5_μm_thick_by_direct_absorption_percent": 16.8}, "ground_state": {"method": "r²SCAN+U", "program": "dft", "energy_above_hull_meV_per_atom": 64, "magnetic_order": "ferromagnetic", "kind_of_order_is_decided_in_this_method": false}, "notes_on_the_results": {"notes": ["Every transition is moved up by 0.02 eV, which makes the least direct gap 1.68 eV, as in HSE06. The band gap in HSE06 is 1.56 eV, and without phonons nothing is absorbed between the two.", "The transition across r²SCAN+U's least direct gap, at a point near k = (0.04, 0.62, 0), is forbidden or nearly so: its Kane energy 2|p|²/m is under 0.01 eV. No transition at that point up to 3.0 eV higher has a mean Kane energy of 1 eV.", "Some polarisation reaches 1 per μm at 1.77 eV, and at 2.03 eV all of them do, a spread of 0.26 eV. The first polarisation lies at 36° from c and the last along b, 90° apart. In between, the strongest absorption falls back to 0.90 per μm, at 1.86 eV.", "Up to 9 eV, the mean ε₂, smoothed, has peaks of 0.92 at 2.2 eV and 4.0 at 5.6 eV.", "Light of 589 nm lies above the direct gap, so the index there is the real part of a complex one, which we haven't tested and which can change fast with the wavelength. The mean index doesn't rise from 656 nm to 486, where it is 2.21 and 1.90, so it has no Abbe number.", "Sunlight (AM1.5G) offers 26.9 mA/cm² above the band gap of 1.56 eV, of which a film 500 nm thick on a mirror, with no reflection at its front, absorbs 14.7 by direct transitions. With only the radiative loss of a perfect absorber with that gap, a film's efficiency would be 16.8%.", "HSE06 can hold up moments and open a false gap in a compound of a 4d or 5d metal that is really a metal, as many ruthenates and molybdates are.", "The remaining notes are on the crystal's structure and ground state.", "The lowest calculated mixture of competing phases rests on the fitted energy of W, with which that metal's compounds are usually off by 0.1 eV for each of its atoms, and seldom by over 0.3. Alloys and other metal-rich compounds of W are left out in r²SCAN+U, and one of them might lower the mixture.", "The magnetic order is undecided, since the lowest states are too close to rank with confidence.", "The gap depends on the order: in r²SCAN+U and on the same k-points, another state, with opposed spins and no net moment, has a gap that is 0.08 eV wider.", "A U works against bonds between atoms of Mo or W, and favours moments in their place: in our tests with r²SCAN, it removed the pairs of MoO₂'s measured structure, and took the real La₂Mo₂O₇ from 9 to 67 meV per atom above the hull. Here such atoms have moments and lie near enough to bond, so those moments, the structure and any gap may be false, and the crystal may seem more stable than it is."]}, "run_times": {"this_property": ["HSE06 single point with band energies (30 atoms, 30 k-points, bands at 3 k-points, spin-polarised): 1.7 min on 16 vCPUs (AMD EPYC).", "PBEsol+U single point, 2 runs (30 atoms, 9 k-points, spin-polarised): 8 to 9 s each on 4 vCPUs (AMD EPYC).", "PBEsol+U search for the lowest filling of the orbitals (30 atoms, 9 k-points, spin-polarised, light settings): 1.8 min on 4 vCPUs (AMD EPYC).", "HSE06 single point with band energies (30 atoms, 30 k-points, bands at 3 k-points, spin-polarised): 5.4 min on 16 vCPUs (AMD EPYC).", "r²SCAN+U single point with independent-particle optics, 2 runs (30 atoms, 144 k-points, spin-polarised): 87 s (1 k-point for the optics, 60 empty bands) and 20 min (96 empty bands) on 16 vCPUs (AMD EPYC).", "Together these used 7.6 vCPU-hours."]}}